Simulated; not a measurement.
{"formula": "La2Al2Ge3", "space_group": "C2/m", "property": "surface energy and work function", "of": {"face": "(1 0 -1)", "termination": "Ge, with Al at 0.19 Å beneath it as cut"}, "method": {"name": "r²SCAN on a slab", "program": "dft", "known_error": "In our r²SCAN tests, work functions were 0.2 eV too low on average and up to 0.7 (37 faces of 16 crystals), and five elements' mean surface energies within 21% of measurement; compounds' are untested."}, "notes": ["The surface stress is rough: in our test on one face of a metal, it went from 0.8 to 1.9 N/m with the mesh and the thickness.", "The cut breaks 10.6 La–Ge (3.12 to 3.22 Å), 7.1 La–Al (3.54 Å), 3.5 Al–Ge (2.54 Å), 3.5 La–La (3.85 Å) and 1.8 Ge–Ge (2.55 Å) bonds per nm², besides 1.8 Al–Al (3.02 Å) contacts, for the two new faces together.", "The slab is bare and stoichiometric. A learned potential (PET-OMat) chose its cut and starting positions, from which r²SCAN relaxed it. A reconstruction may have been missed, and no other thickness was tried."], "values": {"surface_energy_J_per_m2": 0.73, "work_function_eV": 3.37, "tensile_surface_stress_averaged_over_directions_N_per_m": 0.8, "outer_atoms_move_out_from_slab_middle_A": {"Ge": -0.22}}, "structure": {"cell": {"a": 16.098, "b": 4.298, "c": 12.003, "beta": 126.36}, "sites": [["La", "4i", 0.1023, 0, 0.447], ["La", "4i", 0.2324, 0, 0.8387], ["Al", "4i", 0.0887, 0, 0.1522], ["Al", "4i", 0.4536, 0, 0.1863], ["Ge", "4i", 0.1076, 0, 0.9564], ["Ge", "4i", 0.3459, 0, 0.7001], ["Ge", "4i", 0.4215, 0, 0.3738]], "relaxed_in": "r²SCAN", "starting_structure": "a calculated one from the Alexandria database", "slab": {"atoms": 28, "thickness_A": 11.8, "surface_cell": {"a": 4.3, "b": 13.19, "gamma": 90.0}}}, "ground_state": {"method": "r²SCAN", "program": "dft", "energy_above_hull_meV_per_atom": 17, "magnetic_order": "none"}, "run_times": {"this_property": ["The learned potential PET-OMat, first guess at the structure, which DFT may not use (14 atoms): 10 s on 4 vCPUs (AMD EPYC).", "The learned potential PET-OMat, screening and relaxations of candidate slabs, 3 runs (at most 112 atoms): from 26 s (1 face) to 4.0 min (16 faces) on 16 vCPUs, summing to 5.5 min.", "r²SCAN relaxation in a fixed cell, 4 runs (cell with vacuum): from 53 s (28 atoms, 27 k-points, 5 steps) to 86 s (28 atoms, 45 k-points, 5 steps) on 16 vCPUs (Intel Xeon), summing to 4.8 min.", "r²SCAN single point, 7 runs: from 50 s (28 atoms, 91 k-points, cell with vacuum) to 2.4 min (70 atoms, 25 k-points, cell with vacuum) on 16 vCPUs (Intel Xeon), summing to 10 min.", "Together these used 5.5 vCPU-hours.", "These runs were for 4 cuts of its faces together."]}}